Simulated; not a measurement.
{"formula": "Al5C3N", "space_group": "P6_3/mmc", "property": "point defect", "of": {"defect": "Ni on Al's site", "site": ["Al", "4f", "1/3", "2/3", 0.0479]}, "method": {"name": "HSE06 supercell at one k-point, with the atoms held where r²SCAN left them after a search in PBEsol, and corrected for its size", "program": "VASP 6.6.1, with our DFT code for the band gap and the permittivities, and pydefect 0.10.1 for the correction", "known_error": "Twelve levels of V to Ni in five semiconductors, none an oxide or halide, lay 0.2 eV too near the valence band on average and up to 0.75."}, "notes": ["Where Ni has a partly filled d or f shell, its levels are less sure, since its structures and spins are r²SCAN's, and a hybrid too can misplace such a shell.", "Only the nearest neighbours are listed, so longer bonds may be left out.", "The remaining notes are on the crystal's structure and ground state.", "A measured crystal that otherwise matches it is reported with a distortion to a lower symmetry, which the calculated one lacks.", "The gap in r²SCAN is typically 20 to 30% too narrow, by our tests."], "values": {"host_band_gap_eV": 2.32, "stable_charges": [0, -1, -2], "transition_levels": [{"charges": "0/-1", "above_valence_band_eV": 0.36, "below_conduction_band_eV": 1.96}, {"charges": "-1/-2", "above_valence_band_eV": 1.37, "below_conduction_band_eV": 0.95}]}, "structure": {"cell": {"a": 3.328, "c": 20.806}, "sites": [["Al", "2c", "1/3", "2/3", 0.25], ["Al", "4e", 0, 0, 0.1541], ["Al", "4f", "1/3", "2/3", 0.0479], ["C", "2a", 0, 0, 0], ["C", "4f", "1/3", "2/3", 0.14], ["N", "2b", 0, 0, 0.25]], "relaxed_in": "r²SCAN", "starting_structure": "a measured one from the Crystallography Open Database"}, "ground_state": {"method": "r²SCAN", "program": "our DFT code", "energy_above_hull_meV_per_atom": 47, "magnetic_order": "none"}, "notes_on_the_results": {"notes": ["Charges from +1 to −3 were calculated, in a supercell of 126 atoms whose images lie 8.8 Å apart. There, at one mean-value k-point, away from Γ, VASP relaxed 25 defect structures with PBEsol, and then, with r²SCAN, the best at each charge that the defect held. A relaxation stops, often at its first step in the second functional, once it is predicted to gain under 4 meV more in the first or 8 meV in the second, and that gain is counted. One that runs out of steps may have up to 50 meV left. The size correction (after Kumagai and Oba) uses a static permittivity of 14 to 25 by axis. Of three sites it is on the one that is lowest at a charge of −1, by 1.01 and 1.12 eV in PBEsol. Its other charges were started only there, and on another site its levels may differ.", "VASP then ran HSE06 on five of the defect's structures and on the perfect cell, with the atoms held. Those are the states that were stable in r²SCAN or might become so, and the hybrid hasn't tested any other charge. The valence-band top is the perfect cell's highest level, moved by r²SCAN's step from its k-point to the true top, and the gap of 2.3 eV is HSE06's by our DFT code.", "As the Fermi level rises through the gap, the defect's charge goes from 0 to −1, then −2. (0/−1) lies 0.36 eV above the valence-band top and 1.96 eV below the conduction-band bottom. (−1/−2) lies 1.37 eV above the valence-band top and 0.95 eV below the conduction-band bottom. No positive state was found to be stable in the gap (though the crossing (+1/0) lies only 0.05 eV inside the valence band).", "Counting from the valence-band top, the study from r²SCAN's energies, in the same gap, has (+1/0) at 0.42 eV; (0/−1) at 0.80 eV; (−1/−2) at 1.54 eV; (−2/−3) at 2.15 eV.", "At a charge of −1, with two unpaired electrons and 83% of the atoms' spin on one Ni, it has 4 C at 1.90 to 2.34 Å, where Al had 4 C at 1.92 to 2.16 Å. At a charge of −2, with one unpaired electron and 92% of the atoms' spin on one Ni, it has 3 C at 1.99 to 2.20 Å, where Al had 4 C at 1.92 to 2.16 Å (of which 1 C is now 2.62 Å away), and lies 0.3 Å off the site. At a charge of 0, with three unpaired electrons and 66% of the atoms' spin on one Ni, it has 4 C at 1.86 to 2.20 Å, where Al had 4 C at 1.92 to 2.16 Å.", "The remaining notes are on the crystal's structure and ground state.", "The crystal's relaxation began in space group P6_3mc with 18 atoms in the primitive cell, and ended within 0.03 Å of the higher symmetry of space group P6_3/mmc."]}, "run_times": {"this_property": ["Our DFT code, r²SCAN single point (18 atoms, 98 k-points): 6 s on 4 vCPUs (AMD EPYC).", "Our DFT code, HSE06 single point with band energies (18 atoms, 98 k-points, bands at 1 k-point): 44 s on 16 vCPUs (AMD EPYC).", "Our DFT code, r²SCAN single point with band energies (18 atoms, 162 k-points, bands at 4 k-points): 10 s on 4 vCPUs (AMD EPYC).", "Our DFT code, r²SCAN DFPT Γ-point phonons, permittivity and Born charges with their ground state (18 atoms, 128 k-points, further k-points of its own for the field's response): 25 s on 16 vCPUs (AMD EPYC).", "pydefect, finite-size charge corrections, 28 runs: 2 to 4 s each on 4 vCPUs, summing to 73 s.", "Its runs, timed or not, include those on the perfect crystal, and the semilocal search for the defect's structures."]}}